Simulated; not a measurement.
{"formula": "Rb2Bi2(SeO3)3F2", "space_group": "Cm", "property": "electric field gradients and quadrupole couplings", "method": {"name": "r²SCAN", "program": "dft", "known_error": "In our tests on 74 crystals, 83 quadrupole couplings of various elements lay typically 10% from the measured ones, and within 25% four times in five, though small ones can be far off."}, "notes": ["The gradients are for atoms at rest. Vzz is the tensor's principal value of largest size. A coupling is the size of eQVzz/h, for the isotope's tabulated quadrupole moment Q (Stone, IAEA, INDC(NDS)-0833, 2021, and for Bi arXiv:2503.19488). A site's number counts its element's sites in the structure's order. The gradients are calculated with harder PAW data than usual, which can change the gradients at elements other than Bi by about a tenth.", "Spin–orbit coupling is left out, which can move the gradients at and beside Bi. In our tests it moved some heavy elements' by next to nothing, and Bi's in Bi₂Se₃ by over half.", "The remaining notes are on the crystal's structure and ground state.", "With spin–orbit coupling a gap in r²SCAN is usually too narrow, so it needn't be nearer the real one than the gap without."], "structure": {"cell": {"a": 13.189, "b": 5.971, "c": 7.719, "beta": 92.91}, "sites": [["Rb", "2a", 0, 0, 0], ["Rb", "2a", 0.4246, 0, 0.3419], ["Bi", "2a", 0.1151, 0, 0.5226], ["Bi", "2a", 0.7115, 0, 0.1821], ["Se", "2a", 0.3088, 0, 0.8973], ["Se", "2a", 0.6117, 0, 0.7498], ["Se", "2a", 0.8432, 0, 0.5623], ["O", "2a", 0.1878, 0, 0.8135], ["O", "2a", 0.5843, 0, 0.9635], ["O", "2a", 0.9415, 0, 0.4246], ["O", "4b", 0.0378, 0.2849, 0.6683], ["O", "4b", 0.2723, 0.2842, 0.4775], ["O", "4b", 0.3092, 0.2237, 0.0357], ["F", "4b", 0.0973, 0.2522, 0.2669]], "relaxed_in": "r²SCAN", "starting_structure": "a measured one from the Crystallography Open Database"}, "values": {"sites": {"Rb1": {"Vzz_1e21_V_per_m2": -1.27, "asymmetry": 0.5, "isotope": "87Rb", "quadrupole_coupling_size_MHz": 4.09, "highest_NQR_line_MHz": 2.13}, "Rb2": {"Vzz_1e21_V_per_m2": 3.78, "asymmetry": 0.16, "isotope": "87Rb", "quadrupole_coupling_size_MHz": 12.2, "highest_NQR_line_MHz": 6.13}, "Bi1": {"Vzz_1e21_V_per_m2": -7.98, "asymmetry": 0.79, "Vzz_axis": "at 49° to its shortest bond (to O)", "isotope": "209Bi", "quadrupole_coupling_size_MHz": 81.4, "highest_NQR_line_MHz": 12.9}, "Bi2": {"Vzz_1e21_V_per_m2": -10.6, "asymmetry": 0.11, "Vzz_axis": "towards a neighbouring O", "isotope": "209Bi", "quadrupole_coupling_size_MHz": 108, "highest_NQR_line_MHz": 18.1}, "Se1": {"Vzz_1e21_V_per_m2": -34.1, "asymmetry": 0.05}, "Se2": {"Vzz_1e21_V_per_m2": -34.7, "asymmetry": 0.01}, "Se3": {"Vzz_1e21_V_per_m2": -34.8, "asymmetry": 0.02}, "O1": {"Vzz_1e21_V_per_m2": 13.4, "asymmetry": 0.13, "isotope": "17O", "quadrupole_coupling_size_MHz": 8.32, "highest_NQR_line_MHz": 2.49}, "O2": {"Vzz_1e21_V_per_m2": 13.1, "asymmetry": 0.37, "isotope": "17O", "quadrupole_coupling_size_MHz": 8.14, "highest_NQR_line_MHz": 2.38}, "O3": {"Vzz_1e21_V_per_m2": 13.7, "asymmetry": 0.37, "isotope": "17O", "quadrupole_coupling_size_MHz": 8.51, "highest_NQR_line_MHz": 2.49}, "O4": {"Vzz_1e21_V_per_m2": 13.7, "asymmetry": 0.39, "isotope": "17O", "quadrupole_coupling_size_MHz": 8.5, "highest_NQR_line_MHz": 2.48}, "O5": {"Vzz_1e21_V_per_m2": 13.7, "asymmetry": 0.21, "isotope": "17O", "quadrupole_coupling_size_MHz": 8.48, "highest_NQR_line_MHz": 2.52}, "O6": {"Vzz_1e21_V_per_m2": 14.2, "asymmetry": 0.1, "isotope": "17O", "quadrupole_coupling_size_MHz": 8.78, "highest_NQR_line_MHz": 2.63}, "F": {"Vzz_1e21_V_per_m2": 6.86, "asymmetry": 0.07}}}, "ground_state": {"method": "r²SCAN", "program": "dft", "energy_above_hull_meV_per_atom": 0, "magnetic_order": "none"}, "notes_on_the_results": {"notes": ["By Löwdin's projections, Bi1's p orbital along the axis of Vzz holds 0.49 electrons, and the two across it 0.47 each on average; Bi2's p orbital along the axis of Vzz holds 0.51 electrons, and the two across it 0.47 each on average. These counts move charge from anions to cations, so they compare only between sites with like neighbours, and to about 0.03 electron. In our tests an imbalance of under 0.2 electron followed the gradient poorly.", "The remaining notes are on the crystal's structure and ground state.", "Without spin–orbit coupling, a wide gap in r²SCAN of an oxide of Bi is typically within about 10% of the measured edge of absorption."]}, "run_times": {"this_property": ["r²SCAN single point with electric field gradients (18 atoms, 162 k-points, 800 eV cutoff): 44 s on 16 vCPUs (AMD EPYC).", "r²SCAN single point (18 atoms, 162 k-points): 21 s on 16 vCPUs (AMD EPYC).", "Together these used 17 vCPU-minutes."]}}